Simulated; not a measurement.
{"formula": "LaPd2Al", "space_group": "Pnma", "property": "plasma frequency and Fermi velocity", "method": {"name": "r²SCAN", "program": "The DFT code and BoltzTraP2 26.3.1", "known_error": "In our tests on 28 metals, its plasma frequencies missed the measured ones by 13% in the median and were mostly too high, most of all in the magnets Fe and FeSn, at 1.7 and 2.6 times the measured."}, "notes": ["BoltzTraP2 interpolated the bands from 728 irreducible k-points. The sums over the Fermi surface are at 300 K, without spin–orbit coupling. The plasma frequency is Drude's, unscreened. All electrons are taken to have one mean free path λ, which isn't calculated. Correlations that make electrons heavier are left out."], "structure": {"cell": {"a": 7.611, "b": 6.99, "c": 6.025}, "sites": [["La", "4c", 0.0325, 0.25, 0.1585], ["Pd", "8d", 0.1735, 0.0528, 0.5872], ["Al", "4c", 0.3774, 0.25, 0.8423]], "relaxed_in": "r²SCAN", "starting_structure": "a calculated one from the Alexandria database"}, "values": {"plasma_frequency_eV": 2.66, "rms_fermi_velocity_1e5_m_per_s": 3.4, "resistivity_times_mean_free_path_1e-16_ohm_m2": 25.6, "lowest_plasma_frequency_eV": 2.53, "highest_plasma_frequency_eV": 2.82, "resistivity_times_mean_free_path_along_best_axis_1e-16_ohm_m2": 22.9, "resistivity_times_mean_free_path_along_worst_axis_1e-16_ohm_m2": 27.6}, "ground_state": {"method": "r²SCAN", "program": "dft", "energy_above_hull_meV_per_atom": 0, "magnetic_order": "none"}, "notes_on_the_results": {"notes": ["The plasma frequency is 2.82 eV along b, 2.62 along a and 2.53 along c, with a root mean square of 2.66. On their own k-mesh, these sums have 0.47 states per eV and atom at the Fermi level.", "The resistivity times λ is 22.9 × 10⁻¹⁶ Ω m² along b, 26.8 along a and 27.6 along c, with a harmonic mean of 25.6."]}, "run_times": {"this_property": ["r²SCAN single point with band energies, 7 runs (16 atoms, 160 k-points): from 16 s (bands at 128 k-points) to 87 s (bands at 320 k-points) on 16 vCPUs (Intel Xeon), summing to 5.5 min.", "BoltzTraP2, band interpolation and Boltzmann transport, 4 runs (16 atoms, 8 bands): from 3 s (54 irreducible k-points) to 5 s (728 irreducible k-points) on 4 vCPUs (AMD EPYC), summing to 16 s.", "Together these used 88 vCPU-minutes."]}}